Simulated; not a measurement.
{"formula": "MnTiTeO6", "space_group": "P-31c", "property": "band gap and magnetic moments under pressure", "method": {"name": "r²SCAN+U (U = 1.7 eV on Mn and 1.4 eV on Ti), from cells of slightly less and more volume with the shape and atoms relaxed, at 0 K", "program": "dft", "known_error": "In our tests of r²SCAN on nine mostly stiff crystals without moments, the gap's dE/d ln V was on average 1.0 eV from the measured one and its dE/dP 7 meV per GPa, though a soft crystal's error per GPa can be many times that, and those tests say nothing of a magnet's slopes."}, "notes": ["The slopes leave out spin–orbit coupling, which can change them.", "The remaining notes are on the crystal's structure and ground state.", "In our tests on oxides of divalent Mn or Ni, the gap in r²SCAN with a U was mostly too narrow, by up to 1.8 eV.", "r²SCAN+U can choose the wrong magnetic order, or give one to a crystal that really has none."], "structure": {"cell": {"a": 5.12, "c": 9.267}, "sites": [["Mn", "2b", 0, 0, 0], ["Ti", "2c", "1/3", "2/3", 0.25], ["Te", "2d", "2/3", "1/3", 0.25], ["O", "12i", 0.0064, 0.3643, 0.6366]], "relaxed_in": "r²SCAN+U (U = 1.7 eV on Mn and 1.4 eV on Ti)", "starting_structure": "a calculated one from the Alexandria database"}, "values": {"gap_slope_with_pressure_meV_per_GPa": -49.1, "gap_slope_with_log_volume_eV": 5.84, "least_direct_gap_slope_with_log_volume_eV": 5.97, "log_moment_slope_with_log_volume": 0.07, "hydrostatic_bulk_modulus_GPa": 119}, "ground_state": {"method": "r²SCAN+U", "program": "dft", "energy_above_hull_meV_per_atom": 30, "band_gap_eV": 2.13, "band_gap_with_spin_orbit_eV": 2.13, "magnetic_order": "antiferromagnetic"}, "notes_on_the_results": {"notes": ["With 2% less and more volume (steps of 0.02 in ln V), and the shape and atoms relaxed, in the same magnetic order, the pressure changes by +2.50 and −2.25 GPa, which is a bulk modulus of 119 GPa. Each 1% of volume changes a by 0.18% and c by 0.64%.", "The r²SCAN+U gap changes by −118 meV when squeezed and by +115 meV when stretched, so dE/d ln V is 5.84 eV and dE/dP is −49.1 meV per GPa.", "The least direct gap changes by −120 meV when squeezed and by +119 meV when stretched, so its dE/d ln V is 5.97 eV and its dE/dP is −50.2 meV per GPa.", "The integral of the spin density's size, which is 0.55 μB per atom, changes by −0.16% when squeezed and by +0.14% when stretched, so d ln m/d ln V is 0.07."]}, "run_times": {"this_property": ["r²SCAN+U relaxation in a fixed cell, 5 runs (18 atoms, 256 k-points, spin-polarised): from 16 s (2 steps) to 30 s (4 steps) on 16 vCPUs (AMD EPYC), summing to 1.9 min.", "r²SCAN+U single point with band energies, 3 runs (18 atoms, 256 k-points, spin-polarised): from 15 s to 18 s (both of those: bands at 30 k-points) on 16 vCPUs (AMD EPYC), summing to 50 s.", "Together these used 43 vCPU-minutes."]}}